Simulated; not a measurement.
{"material": "amorphous SiO₂/largely crystalline HfO₂ with an oxide layer of 75% Ac and 25% Pb", "family": "dipole layers between amorphous silica and largely crystalline hafnia", "design": {"dopant": "Pb", "codopant": "Ac", "share": 75}, "added_cations_1e14_per_cm2": {"Ac": 5.44, "Pb": 1.81}, "method": "Learned potentials made this structure. NEP89 quenched the two films, and PET-MAD relaxed them, and then, with every mass set to 25 u, melted the middle of the stack at 5000 K, held it at 3200 K for 4.5 ps, cooled it to 1400 K in 9 ps and then to 100 K, and relaxed it. r²SCAN at 500 eV (PAW, Γ point, dipole correction) then relaxed it for up to 12 steps, towards 0.12 eV/Å. Atoms tagged 0 stayed where the potentials put them, and those tagged 2 moved as one body. The undoped stacks' and crystalline oxides' values were calculated beforehand in the DFT code, with the same PAW files. A threshold shift is the vacuum step of a blank, which is the same stack with a layer of HfO₂, less this stack's.", "check_against_measurements": "This method missed its check: for six elements, differences between mean shifts were 0.32 V off, where 0.25 was allowed and predicting no change gives 0.44. That supports a large change's direction, and not its size. The other quantities are unchecked. No measured shift was compared for Ac. No measured shift was compared for Pb.", "limits": "There is no silicon channel, gate metal or fixed charge, and the layer was put at the interface by hand. The potentials have no explicit long-range electrostatics. PET-MAD's energies favour large dipoles more than r²SCAN's do, so it probably exaggerates differences between layers. The slab's free faces can set its gap. The melt's height is fixed by an assumed volume for each oxide, which the added thickness mostly repeats.", "note": "This is one small glass. Its step scatters from glass to glass by 0.6 to 1.2 V, depending on the layer, so only the mean of many is a prediction. A state's shares are as the DFT code divides it among the atoms, and another division would give other shares.", "zero_of_the_shifts": "The blank only adds HfO₂ to HfO₂, which should shift nothing, yet its vacuum step lies 0.26 ± 0.05 V from that of the stack with no layer, for an unknown cause. So the zero of these shifts is unsure by about that much, and those from the blank were mostly more negative than the measured ones.", "threshold_shift_of_all_cells_V": {"mean": -0.815, "standard_error": 0.072, "cells": 127, "mean_from_the_stack_with_no_layer": -0.549}, "r2SCAN": {"vacuum_step_hafnia_less_silica_eV": -1.761, "slab_gap_eV": 3.943, "highest_filled_state_shares": {"O": 0.94, "Si": 0.03, "Hf": 0.01, "Ac": 0.02, "Pb": 0.0}, "lowest_empty_state_shares": {"O": 0.39, "Si": 0.0, "Hf": 0.6, "Ac": 0.0, "Pb": 0.01}, "threshold_shift_V": 0.081, "largest_force_left_eV_per_angstrom": 0.23, "dopants": {"Ac": {"effective_coordination_number": 5.86, "oxygen_bond_angstrom": 2.538, "share_of_its_oxygens_on_Si": 0.58, "share_of_its_oxygens_on_Hf": 0.58}, "Pb": {"effective_coordination_number": 2.58, "oxygen_bond_angstrom": 2.298, "share_of_its_oxygens_on_Si": 0.33, "share_of_its_oxygens_on_Hf": 0.67}}, "Si_O_Si_bridges": 40, "oxygens_on_one_Si": 16, "O_O_bonds": 0}, "structure_from_the_learned_potentials": {"cell_angstrom": [10.5, 10.5, 30.0], "elements": "O O Si O O Si O Si Si O O O Si O O O O O O O O O O Si O O O O O Si Si O Si Si O O O O Si O O O O Si Si O Si Si Si O O Si Si O Si O O O Si O O O Si O Si O O Si O O O Si O O Hf O O O Hf O Hf O O O O O O Hf O O Hf O O O O O Hf O Hf O Hf O Hf O Hf Hf O Hf Hf Hf O Hf O O Hf O O Hf O Hf O Hf O O O O O O O O Hf Hf O Hf O O O O Hf O Hf O O O O O Ac Ac O O O Ac O Pb Pb O Ac O Ac Ac O O O", "tags": "1011100100000111101111000110011001011110001000101000001011010010000110101212212112111221121111211222112222122221212121221122122111121112222112121111111111111111111", "positions_angstrom": [[6.788, 6.604, 11.119], [4.267, 9.809, 8.852], [10.434, 7.922, 13.527], [3.934, 2.737, 15.864], [7.781, 5.692, 15.672], [1.011, 0.326, 6.805], [6.202, 9.382, 6.932], [7.323, 1.38, 14.782], [4.406, 6.244, 7.273], [1.91, 1.123, 5.703], [3.037, 5.492, 7.664], [6.726, 3.792, 5.244], [10.164, 8.204, 6.692], [1.124, 6.605, 10.126], [7.332, 0.138, 13.752], [2.41, 8.937, 10.418], [8.64, 3.857, 11.447], [7.624, 4.59, 7.662], [1.072, 2.421, 11.526], [9.392, 9.061, 13.073], [2.577, 4.75, 13.452], [1.236, 7.852, 12.51], [8.337, 10.475, 7.922], [10.288, 6.881, 9.233], [7.386, 8.302, 8.971], [1.763, 3.704, 9.347], [7.433, 9.069, 11.502], [5.408, 3.419, 7.526], [9.9, 5.67, 8.228], [2.045, 7.512, 11.136], [9.946, 2.637, 15.879], [10.489, 1.35, 7.51], [3.357, 1.663, 6.23], [2.248, 2.632, 10.494], [8.288, 2.269, 6.59], [3.42, 3.606, 11.199], [2.857, 1.157, 10.098], [2.114, 4.374, 16.905], [7.632, 7.783, 10.485], [9.252, 4.658, 5.74], [2.946, 2.609, 7.511], [0.332, 9.541, 6.079], [3.22, 6.404, 11.502], [2.288, 4.052, 7.839], [7.985, 3.82, 6.272], [8.599, 2.178, 9.226], [7.794, 2.835, 10.494], [4.647, 9.438, 7.311], [2.793, 10.176, 9.39], [0.233, 6.815, 6.057], [1.908, 10.267, 8.029], [6.268, 4.406, 8.515], [8.918, 1.454, 7.828], [4.84, 5.424, 5.908], [3.606, 4.94, 12.173], [10.433, 8.205, 8.306], [3.801, 0.093, 14.828], [6.533, 3.77, 9.944], [7.622, 9.087, 7.585], [9.193, 7.176, 10.407], [4.16, 0.255, 6.458], [5.475, 5.844, 8.482], [4.433, 1.152, 15.824], [4.175, 7.852, 7.064], [10.364, 5.351, 6.695], [8.543, 8.26, 6.532], [1.026, 4.237, 6.838], [7.768, 9.186, 13.088], [6.89, 2.82, 14.198], [4.233, 2.712, 5.314], [7.076, 1.703, 11.355], [5.255, 3.833, 5.929], [5.082, 5.547, 15.892], [6.707, 0.736, 24.696], [6.869, 2.702, 20.668], [6.71, 4.236, 24.706], [1.456, 0.734, 24.696], [5.889, 0.748, 21.004], [2.751, 9.477, 24.327], [4.171, 8.262, 17.311], [6.752, 5.832, 20.45], [9.477, 2.484, 22.937], [3.482, 9.836, 19.981], [5.926, 2.355, 18.856], [5.582, 4.23, 21.07], [9.148, 7.736, 24.748], [6.755, 5.983, 22.744], [2.279, 2.538, 17.482], [2.736, 4.427, 20.524], [6.752, 9.486, 22.739], [1.487, 5.902, 20.627], [8.749, 9.741, 19.863], [0.338, 7.781, 21.094], [2.68, 7.391, 20.038], [6.756, 2.493, 22.742], [5.06, 4.738, 12.786], [9.603, 7.883, 19.255], [1.504, 5.98, 22.744], [2.754, 2.48, 24.33], [6.708, 7.737, 24.697], [7.013, 9.274, 20.684], [0.812, 0.726, 20.918], [8.003, 9.483, 24.322], [4.224, 9.479, 22.937], [0.09, 0.734, 23.222], [8.004, 2.482, 24.326], [0.812, 1.793, 16.306], [8.004, 5.983, 24.329], [2.752, 5.978, 24.332], [0.089, 7.733, 23.223], [3.897, 7.73, 24.754], [1.745, 2.702, 20.665], [3.902, 4.229, 24.756], [8.033, 7.447, 20.483], [5.338, 7.731, 23.226], [5.56, 7.762, 21.072], [4.226, 5.981, 22.943], [4.743, 0.761, 19.187], [1.455, 7.73, 24.699], [0.093, 4.234, 23.227], [0.745, 2.837, 18.889], [1.626, 9.39, 20.571], [9.148, 0.731, 24.748], [9.475, 9.484, 22.931], [7.779, 5.047, 18.683], [3.896, 0.725, 24.75], [1.506, 2.49, 22.743], [5.934, 9.509, 18.974], [0.239, 4.165, 21.084], [0.044, 5.949, 19.072], [4.419, 7.946, 19.248], [5.343, 4.233, 23.23], [8.132, 4.336, 20.974], [9.424, 4.063, 19.388], [8.59, 2.219, 19.693], [4.228, 2.483, 22.943], [1.502, 9.481, 22.74], [9.152, 4.231, 24.75], [5.338, 0.731, 23.224], [0.741, 9.114, 18.764], [3.256, 5.06, 15.398], [1.459, 4.233, 24.705], [2.352, 6.725, 15.604], [9.476, 5.983, 22.94], [0.3, 8.27, 15.058], [7.083, 8.033, 14.01], [6.611, 3.934, 16.882], [7.253, 5.525, 13.109], [9.786, 6.412, 13.562], [3.127, 2.013, 19.356], [8.824, 7.732, 17.459], [6.506, 7.621, 16.441], [10.21, 3.675, 14.674], [5.306, 2.049, 12.461], [9.71, 0.704, 18.503], [9.356, 3.542, 17.128], [10.105, 6.003, 16.17], [5.645, 6.436, 18.802], [2.318, 9.046, 16.125], [0.228, 4.359, 12.384], [8.747, 1.526, 15.573], [3.776, 0.743, 17.3], [6.101, 1.078, 15.906]]}, "structure_after_r2SCAN": {"cell_angstrom": [10.5, 10.5, 30.0], "elements": "O O Si O O Si O Si Si O O O Si O O O O O O O O O O Si O O O O O Si Si O Si Si O O O O Si O O O O Si Si O Si Si Si O O Si Si O Si O O O Si O O O Si O Si O O Si O O O Si O O Hf O O O Hf O Hf O O O O O O Hf O O Hf O O O O O Hf O Hf O Hf O Hf O Hf Hf O Hf Hf Hf O Hf O O Hf O O Hf O Hf O Hf O O O O O O O O Hf Hf O Hf O O O O Hf O Hf O O O O O Ac Ac O O O Ac O Pb Pb O Ac O Ac Ac O O O", "tags": "1011100100000111101111000110011001011110001000101000001011010010000110101212212112111221121111211222112222122221212121221122122111121112222112121111111111111111111", "positions_angstrom": [[6.753, 6.59, 11.091], [4.267, 9.809, 8.852], [10.617, 7.904, 13.442], [4.333, 2.667, 15.67], [8.134, 5.587, 15.525], [1.011, 0.326, 6.805], [6.202, 9.382, 6.932], [7.602, 1.355, 14.61], [4.406, 6.244, 7.273], [1.91, 1.123, 5.703], [3.037, 5.492, 7.664], [6.726, 3.792, 5.244], [10.164, 8.204, 6.692], [1.134, 6.598, 10.109], [7.567, 0.13, 13.584], [2.417, 8.94, 10.352], [8.512, 3.677, 11.507], [7.624, 4.59, 7.662], [1.327, 2.42, 11.612], [9.614, 9.073, 12.956], [2.472, 4.753, 13.174], [1.45, 7.867, 12.471], [8.337, 10.475, 7.922], [10.288, 6.881, 9.233], [7.386, 8.302, 8.971], [1.781, 3.7, 9.359], [7.566, 9.05, 11.435], [5.408, 3.419, 7.526], [9.9, 5.67, 8.228], [2.136, 7.5, 11.053], [10.27, 2.59, 15.635], [10.489, 1.35, 7.51], [3.357, 1.663, 6.23], [2.396, 2.645, 10.482], [8.288, 2.269, 6.59], [3.642, 3.637, 11.031], [2.95, 1.168, 10.044], [2.472, 4.297, 16.538], [7.635, 7.736, 10.464], [9.252, 4.658, 5.74], [2.946, 2.609, 7.511], [0.332, 9.541, 6.079], [3.354, 6.422, 11.298], [2.288, 4.052, 7.839], [7.985, 3.82, 6.272], [8.599, 2.178, 9.226], [7.697, 2.727, 10.481], [4.647, 9.438, 7.311], [2.805, 10.19, 9.373], [0.233, 6.815, 6.057], [1.908, 10.267, 8.029], [6.268, 4.406, 8.515], [8.918, 1.454, 7.828], [4.84, 5.424, 5.908], [3.62, 4.965, 12.033], [10.433, 8.205, 8.306], [4.352, 0.132, 14.456], [6.506, 3.746, 9.931], [7.622, 9.087, 7.585], [9.18, 7.097, 10.384], [4.16, 0.255, 6.458], [5.475, 5.844, 8.482], [4.844, 1.099, 15.616], [4.175, 7.852, 7.064], [10.364, 5.351, 6.695], [8.543, 8.26, 6.532], [1.026, 4.237, 6.838], [7.986, 9.161, 12.99], [7.033, 2.753, 14.052], [4.233, 2.712, 5.314], [6.915, 1.522, 11.167], [5.255, 3.833, 5.929], [5.452, 5.488, 15.588], [7.15, 0.572, 24.445], [7.27, 2.529, 20.409], [7.153, 4.072, 24.455], [1.898, 0.57, 24.446], [6.269, 0.579, 20.758], [3.194, 9.313, 24.077], [4.464, 8.152, 17.103], [7.14, 5.677, 20.19], [9.92, 2.32, 22.686], [3.875, 9.708, 19.764], [6.294, 2.2, 18.641], [5.989, 4.067, 20.842], [9.591, 7.572, 24.498], [7.198, 5.819, 22.494], [2.624, 2.486, 17.167], [3.122, 4.281, 20.246], [7.194, 9.322, 22.488], [1.875, 5.745, 20.369], [9.107, 9.613, 19.637], [0.731, 7.625, 20.873], [3.046, 7.262, 19.831], [7.199, 2.329, 22.492], [4.924, 4.844, 12.966], [9.982, 7.741, 19.05], [1.946, 5.816, 22.494], [3.196, 2.316, 24.079], [7.15, 7.573, 24.447], [7.368, 9.13, 20.415], [1.207, 0.584, 20.718], [8.446, 9.319, 24.072], [4.666, 9.315, 22.686], [0.532, 0.57, 22.972], [8.447, 2.318, 24.076], [1.145, 1.743, 16.021], [8.447, 5.819, 24.079], [3.195, 5.814, 24.081], [0.532, 7.569, 22.973], [4.34, 7.566, 24.504], [2.142, 2.54, 20.377], [4.344, 4.065, 24.506], [8.403, 7.304, 20.254], [5.78, 7.567, 22.976], [5.94, 7.61, 20.833], [4.669, 5.817, 22.693], [5.1, 0.609, 18.89], [1.898, 7.566, 24.449], [0.535, 4.07, 22.976], [1.132, 2.712, 18.624], [2.021, 9.247, 20.32], [9.591, 0.567, 24.497], [9.918, 9.32, 22.68], [8.161, 4.942, 18.488], [4.339, 0.561, 24.499], [1.949, 2.326, 22.492], [6.306, 9.342, 18.696], [0.643, 4.004, 20.843], [0.436, 5.809, 18.836], [4.766, 7.792, 18.997], [5.786, 4.069, 22.98], [8.527, 4.169, 20.737], [9.81, 3.92, 19.133], [8.987, 2.061, 19.436], [4.671, 2.319, 22.692], [1.945, 9.317, 22.49], [9.594, 4.067, 24.5], [5.78, 0.567, 22.974], [1.087, 9.022, 18.562], [3.642, 5.001, 14.987], [1.902, 4.069, 24.454], [2.782, 6.674, 15.205], [9.919, 5.819, 22.69], [0.548, 8.222, 14.96], [7.321, 8.02, 13.922], [6.888, 3.861, 16.695], [7.278, 5.471, 13.116], [9.955, 6.416, 13.416], [3.515, 1.884, 19.062], [9.197, 7.635, 17.291], [6.899, 7.536, 16.317], [10.458, 3.658, 14.457], [5.252, 1.892, 12.433], [10.046, 0.527, 18.188], [9.717, 3.428, 16.942], [10.506, 5.88, 15.943], [5.958, 6.243, 18.574], [2.765, 8.976, 15.658], [0.204, 4.39, 12.089], [9.061, 1.495, 15.325], [4.103, 0.587, 17.006], [6.497, 1.022, 15.843]]}, "run_times": ["melt and quench of 2 cells with the learned potential PET-MAD, 64 runs (163 atoms): 2,033 to 6,212 s each on 4 vCPUs (AMD EPYC, Intel Xeon).", "r²SCAN relaxation, 128 runs (163 atoms): 341 to 1,994 s each on 16 vCPUs (AMD EPYC, Intel Xeon).", "HSE06 single point, 4 runs (163 atoms): 802 to 1,280 s each on 16 vCPUs (AMD EPYC, Intel Xeon)."]}